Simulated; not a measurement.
{"formula": "RbNaTcCl6", "space_group": "P-31c", "property": "orbital make-up of the electronic states", "method": {"name": "r²SCAN+rVV10, with Löwdin's projections of the states", "program": "our DFT code", "known_error": "In our tests on 61 crystals, our DFT code and VASP agreed within 0.05 eV on a centre and 1 point on a share nine times in ten, but another choice of orbitals often changes a share by 10 to 60% of itself, and typically moves a centre by 0.1 eV, or by 0.3 for an early metal's d and 0.7 for a metal's p."}, "notes": ["Our DFT code projects the states on free atoms' orbitals, made orthogonal by Löwdin's method, and our own script averages over energy, so counts and shares are approximate.", "A shell's centre is the mean energy of the middle 80% of its filled states, over all its element's atoms, and its marks are the means around their 10% and 90% points. Its count includes its share of the bonds, so a formally empty shell has one too.", "Energies are from the valence-band top, and states are counted down to −12 eV, or −17 for Rb 4p and Cl 3p. A shell may have gaps between its marks, so its centre is a mean and needn't be a level. Weight in a distant band can pull a mark far out, and the centre too.", "The shares of the highest filled and the lowest empty state are means over any states that are degenerate with them. Those within 0.3 eV can differ, since a flatter band nearby can outweigh that state.", "The rest of the states lies in shells that aren't named, such as most elements' outer s, or in no orbital, as between the atoms. Most metals' empty p shells aren't projected on, so their neighbours' counts and shares take in part of that weight.", "These states are calculated without spin–orbit coupling, which would split Rb 4p.", "The remaining notes are on the crystal's structure and ground state.", "Without a U, the gap in r²SCAN+rVV10 of a compound with moments on an open d shell can be several times too narrow.", "r²SCAN+rVV10 can choose the wrong magnetic order, or give one to a crystal that really has none."], "structure": {"cell": {"a": 6.774, "c": 13.61}, "sites": [["Rb", "2b", 0, 0, 0], ["Na", "2c", "1/3", "2/3", 0.25], ["Tc", "2d", "2/3", "1/3", 0.25], ["Cl", "12i", 0.0433, 0.3897, 0.6488]], "relaxed_in": "r²SCAN+rVV10", "starting_structure": "a calculated one from the Alexandria database"}, "values": {"filled_shells": {"Rb 4p": {"electrons_per_atom": 6.0, "centre_eV": -8.96, "lower_mark_eV": -9.0, "upper_mark_eV": -8.9}, "Tc 4d": {"electrons_per_atom": 5.1, "centre_eV": -2.74, "lower_mark_eV": -4.1, "upper_mark_eV": -0.1}, "Cl 3p": {"electrons_per_atom": 5.5, "centre_eV": -1.91, "lower_mark_eV": -3.8, "upper_mark_eV": -0.7}}, "shares_within_0.3_eV_of_the_valence_band_top_percent": {"Cl 3p": 51, "Tc 4d": 47, "the rest": 2}, "shares_within_0.3_eV_of_the_conduction_band_bottom_percent": {"Tc 4d": 78, "Cl 3p": 19, "the rest": 3}, "shares_of_the_highest_filled_state_percent": {"Cl 3p": 54, "Tc 4d": 45, "the rest": 1}, "shares_of_the_lowest_empty_state_percent": {"Tc 4d": 79, "Cl 3p": 18, "the rest": 3}}, "ground_state": {"method": "r²SCAN+rVV10", "program": "our DFT code", "energy_above_hull_meV_per_atom": 65, "magnetic_order": "antiferromagnetic"}, "notes_on_the_results": {"notes": ["The highest energy at which Rb 4p holds most of the states is −8.88 eV, and the next band begins 4.75 eV above that."]}, "run_times": {"this_property": ["Our DFT code, r²SCAN+rVV10 single point with density of states (36 atoms, 36 k-points, 160-point k-mesh for the density of states, spin-polarised): 4.2 min on 16 vCPUs (Intel Xeon)."]}}